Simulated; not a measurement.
{"formula": "GdScO3", "space_group": "Imma", "property": "orbital make-up of the electronic states", "method": {"name": "r²SCAN, with Löwdin's projections of the states", "program": "our DFT code", "known_error": "In our tests on 61 crystals, our DFT code and VASP agreed within 0.05 eV on a centre and 1 point on a share nine times in ten, but another choice of orbitals often changes a share by 10 to 60% of itself, and typically moves a centre by 0.1 eV, or by 0.3 for an early metal's d and 0.7 for a metal's p."}, "notes": ["Our DFT code projects the states on free atoms' orbitals, made orthogonal by Löwdin's method, and our own script averages over energy, so counts and shares are approximate.", "A shell's centre is the mean energy of the middle 80% of its filled states, over all its element's atoms, and its marks are the means around their 10% and 90% points. Its count includes its share of the bonds, so a formally empty shell has one too.", "What a shell has below the lowest energy that is counted, as in the 2s bands of N, O and F, is left out, so its count can be short.", "r²SCAN puts Gd's filled 4f states about 3 eV too high, and its empty ones too low.", "Energies are from the valence-band top, and states are counted down to −12 eV. A shell may have gaps between its marks, so its centre is a mean and needn't be a level. Weight in a distant band can pull a mark far out, and the centre too.", "The shares of the highest filled and the lowest empty state are means over any states that are degenerate with them. Those within 0.3 eV can differ, since a flatter band nearby can outweigh that state.", "The rest of the states lies in shells that aren't named, such as most elements' outer s, or in no orbital, as between the atoms. Most metals' empty p shells aren't projected on, so their neighbours' counts and shares take in part of that weight.", "The d shells of Gd and Sc are wide enough to take in part of the neighbours' states, so their weight in the filled states can be too high.", "These states are calculated without spin–orbit coupling, which would split Gd 4f.", "The remaining notes are on the crystal's structure and ground state.", "The gap in r²SCAN is typically 20 to 30% too narrow, by our tests.", "r²SCAN can choose the wrong magnetic order, or give one to a crystal that really has none."], "values": {"filled_shells": {"Gd 5d": {"electrons_per_atom": 1.2, "centre_eV": -2.52, "lower_mark_eV": -3.6, "upper_mark_eV": -1.0}, "Gd 4f": {"electrons_per_atom": 7.1, "centre_eV": -2.76, "lower_mark_eV": -3.1, "upper_mark_eV": -2.1}, "Sc 3d": {"electrons_per_atom": 1.2, "centre_eV": -2.58, "lower_mark_eV": -3.7, "upper_mark_eV": -1.2}, "O 2p": {"electrons_per_atom": 4.9, "centre_eV": -1.95, "lower_mark_eV": -3.4, "upper_mark_eV": -0.6}}, "shares_within_0.3_eV_of_the_valence_band_top_percent": {"O 2p": 94, "Sc 3d": 2, "Gd 4f": 2, "Gd 5d": 1, "the rest": 2}, "shares_within_0.3_eV_of_the_conduction_band_bottom_percent": {"Gd 4f": 93, "Sc 3d": 3, "Gd 5d": 2, "O 2p": 1, "the rest": 1}, "shares_of_the_highest_filled_state_percent": {"O 2p": 98, "the rest": 1}, "shares_of_the_lowest_empty_state_percent": {"Gd 4f": 42, "Sc 3d": 30, "Gd 5d": 9, "O 2p": 3, "the rest": 15}}, "structure": {"cell": {"a": 5.622, "b": 8.094, "c": 5.574}, "sites": [["Gd", "4e", 0, 0.25, 0.4702], ["Sc", "4a", 0, 0, 0], ["O", "4e", 0, 0.25, 0.8724], ["O", "8g", 0.25, 0.0737, 0.25]], "relaxed_in": "r²SCAN", "starting_structure": "a calculated one from the Open Quantum Materials Database"}, "ground_state": {"method": "r²SCAN", "program": "our DFT code", "energy_above_hull_meV_per_atom": 54, "magnetic_order": "antiferromagnetic"}, "notes_on_the_results": {"notes": ["The remaining notes are on the crystal's structure and ground state.", "The crystal lies 54 meV per atom above another structure of this formula, a measured one (COD 1539552) in space group Pnma."]}, "run_times": {"this_property": ["Our DFT code, r²SCAN single point with density of states (10 atoms, 6×6×6 k-mesh, 14×14×14 k-mesh for the density of states, spin-polarised): 67 s on 16 vCPUs (AMD EPYC)."]}}